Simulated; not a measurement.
{"formula": "MgS", "space_group": "P4_2/mnm", "property": "relaxed structure and formation energy", "method": {"name": "r²SCAN", "program": "dft", "known_error": "On compounds other than oxides and halides in our tests, it missed measured formation enthalpies by 0.06 eV per atom and volumes by 1.6% on average. Its competing phases and elements may have used any of our builds. Put on one zero, their energies agreed within 0.13 meV per atom in nine of ten, but about one magnetic run in fifty ended in another state."}, "notes": ["A learned potential took the relaxation's first steps, and DFT finished it. No distortion of lower symmetry was looked for, except any that an order of spins or orbitals brings, so the crystal may be unstable against one.", "The hull is built from a list of measured and predicted phases of these elements, in the same method. Most of those were relaxed by a learned potential and then loosely by DFT, which in a few left the potential's cell as it was.", "The formation energy is relative to hcp Mg and orthorhombic S₈.", "The gap in r²SCAN is typically 20 to 30% too narrow, by our tests."], "values": {"formation_energy_eV_per_atom": -1.626, "energy_above_hull_meV_per_atom": 51, "cohesive_energy_eV_per_atom": 3.96, "band_gap_eV": 4.07, "gap_is_direct": true, "least_direct_gap_eV": 4.07, "density_g_per_cm3": 1.98, "volume_Å3_per_atom": 23.65, "magnetic_order": "none", "dimensions_of_bonding": 3, "is_polar": false, "nearest_neighbours_Å": {"Mg–S": 2.43}, "neighbours": {"Mg": "4 S (2 at 2.43 and 2 at 2.47 Å) [MgS₄ tetrahedron, angles 95 to 113°]", "S": "4 Mg (2 at 2.43 and 2 at 2.47 Å)"}, "shortest_distances_of_other_pairs_Å": {"Mg–Mg": 3.34}, "lowest_mixture_of_other_formulas": [{"formula": "MgS2", "space_group": "Pa-3", "share_of_atoms": 0.75, "formation_energy_eV_per_atom": -1.113, "structure_is_by_analogy": true}, {"formula": "Mg", "share_of_atoms": 0.25}], "energy_above_that_mixture_meV_per_atom": -791}, "measured": ["Measured on MgS (Fm-3m): cohesive energy 739 kJ/mol, or 3.83 eV per atom (heats of formation).", "Measured on MgS (Fm-3m): cohesive energy 185 kcal/mol, or 4.01 eV per atom (six-coordinate structure).", "Measured on MgS (Fm-3m): cohesive energy 185 kcal/mol (six-coordinate structure).", "Measured on MgS (Fm-3m): density 2.68 g/cm³ (pycnometry).", "Measured on MgS (cubic, Fm-3m): density 2.68 g/cm³ (298 K).", "Measured on MgS (Fm-3m): formation enthalpy -347 kJ/mol (298 K).", "Measured on MgS (rock-salt, Fm-3m): formation enthalpy -351 kJ/mol (298 K).", "Measured on MgS (Fm-3m): formation enthalpy -346 kJ/mol (298.15 K).", "Measured on MgS (Fm-3m): volume 17.61 Å³/atom (diffraction)."], "structure": {"cell": {"a": 6.824, "c": 4.064}, "sites": [["Mg", "4f", 0.1731, 0.1731, 0], ["S", "4g", 0.1885, 0.8115, 0]], "relaxed_in": "r²SCAN", "before_relaxation": {"source": "a calculated one from the Alexandria database", "space_group": "P4_2/mnm", "cell": {"a": 6.875, "c": 4.08}, "sites": [["Mg", "4f", 0.173, 0.173, 0], ["S", "4g", 0.188, 0.812, 0]]}}, "notes_on_the_results": {"notes": ["Through its 4 S, Mg shares an edge with 1 Mg, and corners with 10 Mg (Mg–S–Mg 113 to 114°).", "The crystal lies 51 meV per atom above another structure of this formula, a measured one (COD 9008672) in space group Fm-3m. That structure has a formation energy of −1.677 eV per atom and 17.7 Å³ per atom, and is listed with 2 atoms in its primitive cell. On its own mesh of k-points, that structure's gap is 3.5 eV in r²SCAN.", "No moments survive from a start with parallel spins.", "The band gap is direct, at Γ."]}, "run_times": {"relaxation_and_ground_state": ["The learned potential PET-MAD, first guess at the structure, which DFT may not use (8 atoms): 15 s on 4 vCPUs (AMD EPYC).", "r²SCAN single point, 2 runs (8 atoms): 5 s (192 k-points) and 7 s (48 k-points, spin-polarised) on 4 vCPUs (AMD EPYC).", "r²SCAN relaxation (8 atoms, 48 k-points, 4 steps): 7 s on 4 vCPUs (AMD EPYC).", "r²SCAN single point with band energies, 2 runs (8 atoms, 48 k-points): 7 s (bands at 3 k-points) and 9 s (bands at 53 k-points) on 4 vCPUs (AMD EPYC).", "Together these used 3.3 vCPU-minutes."]}}